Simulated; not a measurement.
{"material": "amorphous Si₀.₉Hf₀.₁O₂ on Ge", "family": "amorphous insulators on silicon, germanium and other cubic channels", "design": {"channel": "Ge", "host": "Si", "guest": "Hf", "share": 0.1, "nitrogen": 0}, "what": "one cell of amorphous Si₀.₉Hf₀.₁O₂", "formula": "Hf4O76Si34", "method": "Quenched from the melt with the learned potential PET-MAD, which also gave the vibrations, and relaxed with its cell in r²SCAN (our DFT code). The gap with vibrations is from one snapshot, so its difference from the gap at rest is noisy. A gap is at Γ. It passes over one filled level for every 20 anions, and up to as many empty ones that are spread over fewer than ten atoms. The optical permittivity is from r²SCAN in VASP.", "check_against_measurements": {"summary": "This method failed its check, against internal photoemission from one group on 12 channels and photoemission from seven groups on silicon. Between channels, a change in the insulator's conduction edge over the channel's valence edge was 0.68 eV off (root mean square), where 0.5 was allowed and predicting no change gives 0.70. A change of insulator was 0.69 eV off for electrons, against 0.64, and 0.87 for holes, against 0.92. Without silica, both were about twice as far off as predicting no change. Against internal photoemission, the conduction edges of insulators other than silica lay 0.5 eV too low on silicon, on average, and 0.5 eV too high on germanium. Barriers for holes were 0.7 eV too high on average, and Al₂O₃'s and HfO₂'s on silicon 0.9 to 2.3 eV too high. Nine of the alloy channels weren't compared, SiGe among them. The channel's gap, which the barrier for electrons subtracts, is unchecked, as are the density, the permittivity and the bonds.", "properties": {}}, "caveats": ["By our own rule, a cell is partly crystallised if its cations' strongest Bragg peak is over half a perfect crystal's. Glassy ones have 0.15 to 0.4 of it, and some lie between.", "The hybrid's gaps of these glasses can miss those of real films by about 2 eV either way. Silica's is 9.9 eV against a measured 8.9 (Afanas'ev and Stesmans, 2000)."], "quench_ps": 13.8, "partly_crystallised": false, "density_g_cm3": 2.766, "optical_permittivity_zz": 2.232, "gap_ev": {"r2scan": 6.096, "hse06": 7.259, "dielectric_dependent_pbe0": 10.09, "dielectric_dependent_pbe0_with_vibrations": 9.027}, "cations": {"Hf": {"anions_around": 5.25, "median_bond_angstrom": 1.99}, "Si": {"anions_around": 4.0, "median_bond_angstrom": 1.622}}, "largest_force_left_ev_angstrom": 0.049, "structure_from_learned_potential": {"lattice_angstrom": [[11.946, 0.0, 0.0], [0.0, 11.946, 0.0], [0.0, 0.0, 11.946]], "sites_fractional": [["O", 0.477, 0.8735, 0.4598], ["O", 0.218, 0.6583, 0.9943], ["O", 0.1387, 0.3243, 0.6796], ["Si", 0.2259, 0.3001, 0.5759], ["O", 0.3724, 0.2392, 0.2358], ["Si", 0.3435, 0.9169, 0.8124], ["Si", 0.8003, 0.1672, 0.06], ["O", 0.9833, 0.3612, 0.4816], ["O", 0.7261, 0.0666, 0.1096], ["O", 0.426, 0.1889, 0.0253], ["O", 0.5763, 0.3265, 0.5958], ["O", 0.9263, 0.276, 0.6803], ["O", 0.2768, 0.2499, 0.8794], ["O", 0.065, 0.1218, 0.6417], ["O", 0.1645, 0.2343, 0.4749], ["Si", 0.8981, 0.5254, 0.1773], ["Si", 0.5323, 0.3809, 0.4704], ["Si", 0.1915, 0.8942, 0.5901], ["O", 0.0573, 0.9205, 0.6003], ["Si", 0.4014, 0.2922, 0.1134], ["O", 0.9681, 0.451, 0.0853], ["Si", 0.1477, 0.6425, 0.5895], ["Si", 0.9556, 0.0897, 0.8854], ["Si", 0.7659, 0.6987, 0.8594], ["O", 0.3488, 0.7391, 0.2336], ["O", 0.5824, 0.1932, 0.2667], ["O", 0.2556, 0.915, 0.7089], ["O", 0.4663, 0.4882, 0.5216], ["Si", 0.5376, 0.7635, 0.7504], ["O", 0.2895, 0.3558, 0.0709], ["O", 0.921, 0.864, 0.0887], ["O", 0.327, 0.2346, 0.632], ["Hf", 0.3648, 0.6215, 0.9225], ["O", 0.0474, 0.0146, 0.1964], ["O", 0.4795, 0.1847, 0.8083], ["O", 0.8382, 0.1403, 0.931], ["Si", 0.336, 0.5263, 0.5265], ["O", 0.0857, 0.7863, 0.8664], ["Si", 0.9005, 0.3693, 0.5851], ["O", 0.2694, 0.4104, 0.5136], ["O", 0.723, 0.3543, 0.7566], ["Hf", 0.4773, 0.1845, 0.6471], ["O", 0.6809, 0.151, 0.6489], ["O", 0.0074, 0.5861, 0.9033], ["O", 0.9157, 0.6493, 0.1266], ["Si", 0.2957, 0.6274, 0.2949], ["Si", 0.451, 0.6588, 0.1809], ["Si", 0.0332, 0.9393, 0.0845], ["Hf", 0.652, 0.3652, 0.203], ["O", 0.7795, 0.3269, 0.5396], ["O", 0.0638, 0.6473, 0.6953], ["O", 0.8777, 0.4798, 0.6638], ["Si", 0.6506, 0.7862, 0.2847], ["O", 0.4501, 0.0397, 0.5866], ["Si", 0.9601, 0.1117, 0.2386], ["Si", 0.0726, 0.2967, 0.3976], ["O", 0.6657, 0.7718, 0.4204], ["O", 0.6679, 0.929, 0.5827], ["O", 0.0879, 0.578, 0.4835], ["O", 0.3267, 0.4669, 0.8877], ["O", 0.4601, 0.6641, 0.7959], ["O", 0.5681, 0.6892, 0.2386], ["O", 0.4693, 0.8806, 0.7762], ["O", 0.7705, 0.4832, 0.1917], ["Si", 0.7283, 0.0483, 0.5572], ["Si", 0.4579, 0.1889, 0.3268], ["O", 0.3014, 0.8211, 0.9026], ["O", 0.9008, 0.4043, 0.8787], ["O", 0.5574, 0.7469, 0.6171], ["O", 0.0202, 0.2034, 0.3187], ["O", 0.6141, 0.4036, 0.3696], ["Si", 0.8402, 0.7574, 0.1045], ["O", 0.1438, 0.8621, 0.0656], ["Si", 0.0808, 0.5326, 0.3532], ["O", 0.4649, 0.6497, 0.0482], ["Si", 0.0481, 0.2316, 0.7188], ["O", 0.1253, 0.4045, 0.3352], ["O", 0.9343, 0.01, 0.7761], ["Si", 0.3809, 0.1639, 0.8995], ["O", 0.7307, 0.2796, 0.0867], ["O", 0.2667, 0.5833, 0.6297], ["O", 0.4174, 0.0671, 0.3688], ["O", 0.8555, 0.0558, 0.301], ["O", 0.8831, 0.7334, 0.7981], ["Si", 0.0098, 0.687, 0.8134], ["O", 0.3405, 0.0355, 0.8772], ["O", 0.0236, 0.0198, 0.9768], ["Si", 0.2498, 0.369, 0.941], ["O", 0.0381, 0.1921, 0.8467], ["Si", 0.7013, 0.2877, 0.6416], ["O", 0.3195, 0.6154, 0.427], ["O", 0.1635, 0.6101, 0.2771], ["O", 0.1184, 0.398, 0.9338], ["O", 0.1868, 0.7655, 0.552], ["O", 0.3881, 0.5454, 0.232], ["Si", 0.1812, 0.7833, 0.9632], ["Si", 0.8149, 0.4532, 0.7862], ["Si", 0.3989, 0.9829, 0.4746], ["Si", 0.0004, 0.4602, 0.9541], ["O", 0.5094, 0.3741, 0.1232], ["Hf", 0.6914, 0.0535, 0.2719], ["O", 0.956, 0.5322, 0.3016], ["O", 0.6828, 0.0909, 0.4405], ["O", 0.2665, 0.9577, 0.4949], ["O", 0.66, 0.7646, 0.8084], ["O", 0.7661, 0.7738, 0.216], ["O", 0.7529, 0.5637, 0.8342], ["O", 0.8628, 0.0363, 0.5734], ["Si", 0.5935, 0.8323, 0.5188], ["O", 0.7689, 0.7321, 0.991], ["O", 0.9188, 0.1791, 0.1283], ["Si", 0.9763, 0.0187, 0.6467], ["O", 0.6095, 0.9127, 0.2644], ["O", 0.4575, 0.2681, 0.4406]]}, "structure_after_r2scan": {"lattice_angstrom": [[11.848, -0.037, 0.061], [-0.037, 12.423, -0.418], [0.061, -0.418, 11.779]], "sites_fractional": [["O", 0.4705, 0.8881, 0.4629], ["O", 0.2274, 0.6709, 0.9762], ["O", 0.1454, 0.3114, 0.6925], ["Si", 0.2366, 0.3078, 0.5878], ["O", 0.363, 0.2376, 0.2372], ["Si", 0.3391, 0.9212, 0.8013], ["Si", 0.8073, 0.1612, 0.0681], ["O", 0.0012, 0.3526, 0.4968], ["O", 0.7311, 0.0644, 0.1106], ["O", 0.4145, 0.1827, 0.0262], ["O", 0.5819, 0.322, 0.594], ["O", 0.9324, 0.2756, 0.6945], ["O", 0.2769, 0.2514, 0.8773], ["O", 0.0604, 0.1192, 0.6335], ["O", 0.1869, 0.2375, 0.4778], ["Si", 0.894, 0.5299, 0.1813], ["Si", 0.5306, 0.3757, 0.4775], ["Si", 0.1855, 0.8891, 0.5752], ["O", 0.0521, 0.9203, 0.5869], ["Si", 0.3956, 0.2874, 0.1163], ["O", 0.9727, 0.4676, 0.0838], ["Si", 0.1485, 0.6467, 0.5819], ["Si", 0.9621, 0.0831, 0.887], ["Si", 0.7589, 0.6946, 0.8593], ["O", 0.3455, 0.7241, 0.2389], ["O", 0.5749, 0.1886, 0.2686], ["O", 0.2537, 0.9089, 0.6942], ["O", 0.4655, 0.4806, 0.5352], ["Si", 0.5341, 0.7665, 0.745], ["O", 0.2902, 0.3567, 0.0736], ["O", 0.9271, 0.8508, 0.0766], ["O", 0.3496, 0.2697, 0.6436], ["Hf", 0.3688, 0.6144, 0.9103], ["O", 0.0372, 0.0068, 0.2009], ["O", 0.4828, 0.1842, 0.8122], ["O", 0.8457, 0.1369, 0.9357], ["Si", 0.3372, 0.5261, 0.5324], ["O", 0.0818, 0.7838, 0.8661], ["Si", 0.911, 0.3587, 0.5966], ["O", 0.2581, 0.4211, 0.5341], ["O", 0.721, 0.3582, 0.7596], ["Hf", 0.483, 0.1865, 0.6504], ["O", 0.681, 0.1573, 0.6561], ["O", 0.0139, 0.5862, 0.8965], ["O", 0.8995, 0.6525, 0.1445], ["Si", 0.3066, 0.6088, 0.2896], ["Si", 0.4556, 0.6621, 0.1744], ["Si", 0.032, 0.9345, 0.0818], ["Hf", 0.6528, 0.364, 0.2081], ["O", 0.7926, 0.3118, 0.5431], ["O", 0.061, 0.6494, 0.6873], ["O", 0.8822, 0.4716, 0.6702], ["Si", 0.6462, 0.8068, 0.2803], ["O", 0.4204, 0.055, 0.5878], ["Si", 0.9597, 0.1088, 0.2479], ["Si", 0.0874, 0.2892, 0.4048], ["O", 0.6631, 0.7967, 0.4164], ["O", 0.6549, 0.9435, 0.5946], ["O", 0.096, 0.571, 0.4768], ["O", 0.3319, 0.4614, 0.8902], ["O", 0.4551, 0.6693, 0.7835], ["O", 0.5712, 0.7065, 0.229], ["O", 0.4677, 0.8815, 0.7723], ["O", 0.7672, 0.4822, 0.1932], ["Si", 0.722, 0.0516, 0.5619], ["Si", 0.4477, 0.1878, 0.326], ["O", 0.2959, 0.8412, 0.8956], ["O", 0.8969, 0.414, 0.8841], ["O", 0.5564, 0.7571, 0.6083], ["O", 0.0318, 0.1914, 0.3312], ["O", 0.6173, 0.3965, 0.3781], ["Si", 0.8383, 0.7585, 0.1064], ["O", 0.1474, 0.8653, 0.0658], ["Si", 0.0877, 0.5163, 0.3468], ["O", 0.4654, 0.6542, 0.0385], ["Si", 0.0521, 0.2229, 0.7241], ["O", 0.1263, 0.39, 0.3336], ["O", 0.9379, 0.0073, 0.7711], ["Si", 0.3759, 0.1639, 0.8953], ["O", 0.7388, 0.2707, 0.1011], ["O", 0.2715, 0.6041, 0.6284], ["O", 0.4067, 0.0712, 0.3664], ["O", 0.848, 0.069, 0.3104], ["O", 0.8792, 0.723, 0.8002], ["Si", 0.0084, 0.6836, 0.8116], ["O", 0.3326, 0.0428, 0.8588], ["O", 0.0226, 0.0119, 0.9771], ["Si", 0.2523, 0.3693, 0.9422], ["O", 0.0463, 0.1804, 0.8501], ["Si", 0.7051, 0.2869, 0.6422], ["O", 0.3305, 0.5936, 0.4214], ["O", 0.1767, 0.578, 0.2663], ["O", 0.1212, 0.4032, 0.9317], ["O", 0.1779, 0.7626, 0.5363], ["O", 0.4103, 0.545, 0.2183], ["Si", 0.1855, 0.7908, 0.9551], ["Si", 0.8122, 0.4557, 0.7907], ["Si", 0.3863, 0.9904, 0.4691], ["Si", 0.0045, 0.4691, 0.951], ["O", 0.5101, 0.3594, 0.128], ["Hf", 0.6838, 0.0592, 0.2727], ["O", 0.9604, 0.5257, 0.3017], ["O", 0.6693, 0.0885, 0.448], ["O", 0.2557, 0.9509, 0.479], ["O", 0.6558, 0.7589, 0.807], ["O", 0.7662, 0.8029, 0.2156], ["O", 0.7445, 0.5635, 0.8341], ["O", 0.8569, 0.0352, 0.5713], ["Si", 0.5859, 0.8478, 0.5206], ["O", 0.7626, 0.7265, 0.9947], ["O", 0.9254, 0.1738, 0.1388], ["Si", 0.9739, 0.0175, 0.639], ["O", 0.5974, 0.9244, 0.2612], ["O", 0.4499, 0.2718, 0.44]]}, "run_times": ["r²SCAN and HSE06 on the channel's crystal in our DFT code (8 atoms): 44 s on 16 vCPUs (Intel Xeon).", "melt, quench and vibrations of the glass with PET-MAD, 6 runs (114 atoms): 2,569 to 2,647 s each on 4 vCPUs (AMD EPYC).", "r²SCAN relaxation of the glass in our DFT code, 6 runs (114 atoms): 123 to 323 s each on 16 vCPUs (AMD EPYC, Intel Xeon).", "levels of the glass in our DFT code, once with HSE06 and twice with dielectric-dependent PBE0, 6 runs (114 atoms): 223 to 369 s each on 16 vCPUs (AMD EPYC, Intel Xeon).", "melt and quench of the insulator on the channel with PET-MAD, 10 runs (245 atoms): 665 to 1,480 s each on 16 vCPUs (AMD EPYC, Intel Xeon).", "r²SCAN relaxation of the stack in our DFT code, 10 runs (245 atoms): 317 to 953 s each on 16 vCPUs (AMD EPYC, Intel Xeon)."]}